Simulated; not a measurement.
{"formula": "Sb2SiTe4", "space_group": "R-3m", "property": "Seebeck coefficient against doping and temperature", "of": {"carriers": "electrons"}, "method": {"name": "Boltzmann equation at a constant relaxation time, on HSE06's bands with spin–orbit coupling, as our own script fitted them to its levels and r²SCAN's", "program": "The DFT code and BoltzTraP2 26.3.1", "known_error": "In our tests on five undoped semimetals at 300 K, it had the wrong sign in two, and missed the measured coefficients by 8 to 79 μV/K, while it gave another, Fe₂VAl, a false gap of about 1 eV. In later tests with the DFT code on ScAs and WSi₂, whose bands overlap by over 1 eV, it had the right signs, and missed their small coefficients by up to 7 μV/K. In our tests on 16 doped crystals with gaps under 1 eV in r²SCAN, it missed 66 measured coefficients by 20 μV/K in the median, and nine in ten by under 70. Our checks add no k-points between the lines that a note describes, so a value can occasionally be off by several times what they show, above all where many bands cross near an edge, as in a supercell."}, "notes": ["The undoped values hang on the gap, and the coefficient above all on the assumption that electrons and holes have the same relaxation time. At 300 K they hold only for a perfect crystal, since a real one's defects can outnumber so few carriers.", "Each mass is that of one parabolic band with as many electrons and the same conductivity or Seebeck coefficient. Those are of the electrons alone, and count the undoped crystal's own among them.", "The values without an axis are for grains of all orientations side by side.", "While one sign of carrier conducts, the coefficient depends on how the relaxation time changes with energy, and not on its length. The second set of values has scattering in proportion to the density of states, which in doped crystals missed measurements by more, nearly always falling short, and sometimes had the wrong sign.", "Doping only moves the Fermi level in the static crystal's bands, which is crude at 10²¹ per cm³. Phonon drag and polarons are left out, and whether the crystal can be so doped or so heated isn't calculated.", "The remaining notes are on the crystal's structure and ground state.", "Without spin–orbit coupling, a narrow gap in r²SCAN+rVV10 of a compound of Sb, Te, Hg or Tl can be too wide as well as too narrow.", "With spin–orbit coupling a gap in r²SCAN+rVV10 is usually too narrow, so it needn't be nearer the real one than the gap without."], "caution": "Some of these results are doubtful; see the notes after them.", "structure": {"cell": {"a": 4.22, "c": 41.272}, "sites": [["Sb", "6c", 0, 0, 0.4215], ["Si", "3a", 0, 0, 0], ["Te", "6c", 0, 0, 0.13], ["Te", "6c", 0, 0, 0.2947]], "relaxed_in": "r²SCAN+rVV10", "starting_structure": "a calculated one from the Alexandria database"}, "values": {"net_doping_per_cm3": [1e+18, 1e+19, 1e+20, 1e+21], "seebeck_coefficient_microvolt_per_K": {"300 K": [-313, -190, -97, -64], "600 K": [-5, -246, -163, -106], "900 K": [null, -69, -220, -139]}, "seebeck_coefficient_with_scattering_by_density_of_states_microvolt_per_K": {"300 K": [null, null, -50, 19], "600 K": [62, null, -68, 22], "900 K": [30, 10, -68, -1]}, "seebeck_coefficient_by_axis_microvolt_per_K": {"a": {"300 K": [-310, -187, -96, -55], "600 K": [-27, -248, -158, -92], "900 K": [null, -85, -209, -123]}, "c": {"300 K": [-369, -236, null, -103], "600 K": [null, null, null, -163], "900 K": [136, null, null, -200]}}, "conductivity_over_relaxation_time_1e18_per_ohm_m_s": {"300 K": [0.21, 1.5, 11, 86], "600 K": [0.78, 1.4, 11, 83], "900 K": [3.3, 3.4, 10, 79]}, "conductivity_over_relaxation_time_by_axis_1e18_per_ohm_m_s": {"a": {"300 K": [0.3, 2.2, 15, 110], "600 K": [1.0, 1.9, 14, 100], "900 K": [4.2, 4.4, 13, 93]}, "c": {"300 K": [0.03, 0.27, null, 47], "600 K": [0.25, null, null, 49], "900 K": [1.5, 1.4, null, 51]}}, "undoped_seebeck_coefficient_microvolt_per_K": {"300 K": 61, "600 K": 56, "900 K": null}, "undoped_seebeck_coefficient_with_scattering_by_density_of_states_microvolt_per_K": {"300 K": 158, "600 K": 76, "900 K": 32}, "undoped_seebeck_coefficient_by_axis_microvolt_per_K": {"a": {"300 K": null, "600 K": 32, "900 K": null}, "c": {"300 K": 134, "600 K": 244, "900 K": 146}}, "undoped_conductivity_over_relaxation_time_1e18_per_ohm_m_s": {"300 K": null, "600 K": 0.79, "900 K": 3.3}, "undoped_conductivity_over_relaxation_time_by_axis_1e18_per_ohm_m_s": {"a": {"300 K": null, "600 K": 1.0, "900 K": 4.2}, "c": {"300 K": 0.0081, "600 K": 0.27, "900 K": 1.6}}, "undoped_carriers_of_each_sign_per_cm3": {"300 K": 8.8e+16, "600 K": 2.7e+18, "900 K": 1.5e+19}, "fermi_level_above_the_conduction_band_bottom_eV": {"300 K": [-0.01, 0.06, 0.17, 0.44], "600 K": [-0.07, -0.01, 0.14, 0.41], "900 K": [-0.07, -0.05, 0.1, 0.38]}, "conductivity_mass_in_electron_masses": {"300 K": [0.14, 0.18, 0.27, 0.33], "600 K": [0.22, 0.23, 0.27, 0.34], "900 K": [0.27, 0.27, 0.29, 0.36]}, "seebeck_mass_in_electron_masses": {"300 K": [0.27, 0.41, 0.75, 2.2], "600 K": [0.56, 0.59, 0.74, 1.9], "900 K": [null, 0.83, 0.95, 1.8]}, "highest_power_factor_over_relaxation_time_1e10_W_per_m_K2_s": {"300 K": 35, "600 K": 93, "900 K": null}, "doping_at_that_power_factor_per_cm3": {"300 K": 1e+21, "600 K": 1e+21, "900 K": null}, "seebeck_coefficient_at_that_power_factor_microvolt_per_K": {"300 K": -64, "600 K": -106, "900 K": null}, "with_a_coefficient_of_at_least_100_microvolt_per_K": {"highest_power_factor_over_relaxation_time_1e10_W_per_m_K2_s": {"300 K": 9.5}, "doping_at_that_power_factor_per_cm3": {"300 K": 9e+19}, "seebeck_coefficient_at_that_power_factor_microvolt_per_K": {"300 K": -100}}, "gap_of_these_bands_eV": 0.13}, "ground_state": {"method": "r²SCAN+rVV10", "program": "dft", "energy_above_hull_meV_per_atom": 110, "magnetic_order": "none"}, "notes_on_the_results": {"notes": ["The bands are r²SCAN's, corrected by a fit to HSE06's own levels at 66 k-points. Near the edges the fit misses a point that is left out of it by about 14 meV, on average.", "The bands have a gap of 0.13 eV, against a gap of 0.03 eV in r²SCAN with spin–orbit coupling. A narrow gap or an overlap can change much with the method, and these results with it. HSE06 was made self-consistent on a thin k-mesh, which can widen a narrow gap by about 0.05 eV.", "The sums count the calculated bands' states within 1.2 eV of the band edges, with BoltzTraP2's limit on the Fermi function's argument (fd._FD_XMAX) set to 60. For the second set, our script finds the mean squared velocity at each energy in bins of 0.005 meV, on up to eight randomly shifted k-meshes.", "BoltzTraP2 interpolated the bands from 3,177 k-points that symmetry leaves distinct, and misses further points near the edges by about 1 meV. The crystal's lattice planes lie up to 13.8 Å apart, so each k-point near a band edge was put on a line of 16 across the zone, at right angles to those planes. As a check, the sums were repeated with lines of half as many, and with a Fourier series that is smoother from one line to the next, and on a coarser mesh of the interpolated bands, each time with other random shifts. That changes the given tables of Seebeck coefficients and conductivities by 5% or less, with a coefficient's size taken as at least 86 μV/K and at most 500. Any that it changes by over 5%, or doesn't give, is null, as is an axis's coefficient wherever its conductivity is. So is any mass or power factor that rests on one, or itself changes by over 10%, or whose best doping isn't settled.", "The undoped crystal's own electrons and holes change the coefficient by 10 μV/K or more up to 10¹⁸ per cm³ at 300 K, up to 10¹⁹ at 600 K and up to 10²⁰ at 900 K, and the second set's often at heavier doping and lower temperature too. Those values, of which some even have their sign reversed, hang on the gap, and on giving electrons and holes the same relaxation time.", "The highest power factor is sought among the dopings of 10¹⁷ to 10²¹ per cm³ that give the coefficient the carriers' own sign, and leave the Fermi level within 0.5 eV of the gap. At 300 and 600 K it is still rising at one of those limits. At 300 K its coefficient is under 100 μV/K in size, so the carriers' own conduction of heat would leave a poor thermoelectric."]}, "run_times": {"this_property": ["r²SCAN single point, 2 runs (7 atoms): 5 s (64 k-points) and 7 s (196 k-points) on 4 vCPUs (AMD EPYC).", "r²SCAN single point with band energies, 4 runs (7 atoms, 121 k-points): from 9 s (bands at 29 k-points) to 26 s (bands at 90 k-points) on 4 vCPUs, summing to 54 s.", "r²SCAN+SOC single point with band energies, 7 runs (7 atoms, 98 k-points): from 6 s (bands at 24 k-points) to 26 s (bands at 74 k-points) on 16 vCPUs, summing to 2.0 min.", "r²SCAN+SOC single point with band energies (7 atoms, 98 k-points, bands at 4 k-points): 25 s on 4 vCPUs (Intel Xeon).", "Gaussian-process model of a hybrid's correction to the bands, 4 runs: 2 s each on 4 vCPUs (AMD EPYC), summing to 8 s.", "HSE06+SOC single point with band energies, 3 runs (7 atoms, 16 k-points, light settings): from 77 s (bands at 19 k-points) to 3.9 min (bands at 24 k-points) on 16 vCPUs, summing to 7.8 min.", "r²SCAN+SOC single point with band energies, 20 runs (7 atoms, 98 k-points): from 20 s (bands at 138 k-points) to 59 s (bands at 139 k-points) on 16 vCPUs (Intel Xeon), summing to 12 min.", "BoltzTraP2, band interpolation and Boltzmann transport, 4 runs (7 atoms, 8 bands): from 35 s (1,605 irreducible k-points) to 94 s (3,177 irreducible k-points) on 4 vCPUs (AMD EPYC), summing to 4.8 min.", "Together these used 6.3 vCPU-hours."]}}